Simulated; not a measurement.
{"formula": "CaHfO3", "space_group": "R-3", "property": "band gap", "method": {"name": "HSE06, without phonons or spin–orbit coupling, but for the values that name the coupling", "program": "dft"}, "notes": ["HSE06's band edges were sought on its k-mesh, at points where the ground state's bands lie at or near their edges, and where its own levels pointed to a narrower gap. So a place that symmetry doesn't fix is usually taken from those bands, and is only rough.", "The change that spin–orbit coupling makes to the gap is from HSE06 made self-consistent with it.", "Coordinates of k are in the reciprocal axes of the conventional cell."], "caution": "The crystal's structure or ground state is in some doubt; see the notes after the results.", "structure": {"cell": {"a": 5.541, "c": 15.222}, "sites": [["Ca", "6c", 0, 0, 0.1382], ["Hf", "6c", 0, 0, 0.3495], ["O", "18f", 0.0204, 0.3912, 0.9235]], "relaxed_in": "r²SCAN", "starting_structure": "a calculated one from the Open Quantum Materials Database"}, "values": {"band_gap_eV": 6.67, "gap_type": "indirect", "valence_top_at": "near k = (0, 0.4, 0.5)", "conduction_bottom_at": "Γ", "least_direct_gap_eV": 6.75, "least_direct_gap_at": "Γ", "band_gap_with_spin_orbit_eV": 6.66, "least_direct_gap_with_spin_orbit_eV": 6.72}, "ground_state": {"method": "r²SCAN", "program": "dft", "energy_above_hull_meV_per_atom": 31, "band_gap_eV": 5.66, "band_gap_with_spin_orbit_eV": 5.64, "magnetic_order": "none"}, "notes_on_the_results": {"notes": ["The remaining notes are on the crystal's structure and ground state.", "The crystal lies 31 meV per atom above another structure of this formula, one from the Materials Project in space group Pnma."], "on_the_method": {"known_error": "In our tests on 19 crystals other than halides to which it gave over 6 eV, HSE06 missed the measured gap, mostly an edge of absorption, by 0.65 eV on average, and was usually too narrow."}}, "run_times": {"this_property": ["HSE06 single point with band energies, 2 runs (10 atoms): 11 s (3×3×3 k-mesh, bands at 1 k-point) and 14 s (50 k-points, bands at 3 k-points) on 16 vCPUs (AMD EPYC).", "HSE06+SOC single point with band energies (10 atoms, 3×3×3 k-mesh, bands at 1 k-point): 42 s on 16 vCPUs (AMD EPYC).", "Together these used 18 vCPU-minutes."]}}